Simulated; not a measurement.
{"formula": "BaPd2Cu3", "space_group": "P6/mmm", "property": "orbital make-up of the electronic states", "method": {"name": "r²SCAN, with Löwdin's projections of the states", "program": "our DFT code", "known_error": "In our tests on 61 crystals, our DFT code and VASP agreed within 0.05 eV on a centre and 1 point on a share nine times in ten, but another choice of orbitals often changes a share by 10 to 60% of itself, and typically moves a centre by 0.1 eV, or by 0.3 for an early metal's d and 0.7 for a metal's p."}, "notes": ["Our DFT code projects the states on free atoms' orbitals, made orthogonal by Löwdin's method, and our own script averages over energy, so counts and shares are approximate.", "A shell's centre is the mean energy of the middle 80% of its filled states, over all its element's atoms, and its marks are the means around their 10% and 90% points. Its count includes its share of the bonds, so a formally empty shell has one too.", "Energies are from the Fermi level, and states are counted down to −12 eV, or −17 for Ba 5p. A shell may have gaps between its marks, so its centre is a mean and needn't be a level. Weight in a distant band can pull a mark far out, and the centre too.", "Densities of states are of both spins, and are converged to about 5%, except beside narrow peaks and in dips. Those at the Fermi level are averaged over about 0.1 eV, so beside a steep edge they take in its tail.", "The empty d shell of Ba is projected on for the shares, and not for the counts.", "The d shell of Ba is wide enough to take in part of the neighbours' states, so its weight at the Fermi level can be too high.", "These states are calculated without spin–orbit coupling, which would split Ba 5p."], "caution": "Some of these results are doubtful; see the notes after them.", "values": {"filled_shells": {"Ba 5p": {"electrons_per_atom": 6.0, "centre_eV": -13.23, "lower_mark_eV": -13.4, "upper_mark_eV": -11.8}, "Pd 4d": {"electrons_per_atom": 9.6, "centre_eV": -2.73, "lower_mark_eV": -4.2, "upper_mark_eV": -1.2}, "Cu 3d": {"electrons_per_atom": 9.8, "centre_eV": -2.58, "lower_mark_eV": -3.8, "upper_mark_eV": -1.5}}, "states_at_the_fermi_level_per_eV_per_atom": 0.29, "mean_states_per_eV_per_atom_in_ranges_from_the_fermi_level": {"−1.5 to 0 eV": 0.75, "−0.3 to 0 eV": 0.28, "0 to 0.3 eV": 0.3, "0 to 1.5 eV": 0.34}, "shares_at_the_fermi_level_percent": {"Ba 5d": 18, "Pd 4d": 15, "Cu 3d": 13, "the rest": 55}, "states_at_the_fermi_level_per_eV_per_atom_of_its_element": {"Ba 5d": 0.31, "Pd 4d": 0.13, "Cu 3d": 0.073}}, "structure": {"cell": {"a": 5.409, "c": 4.181}, "sites": [["Ba", "1a", 0, 0, 0], ["Pd", "2c", "1/3", "2/3", 0], ["Cu", "3g", 0.5, 0, 0.5]], "relaxed_in": "r²SCAN", "starting_structure": "a calculated one from the Alexandria database"}, "ground_state": {"method": "r²SCAN", "program": "our DFT code", "energy_above_hull_meV_per_atom": 88, "magnetic_order": "none"}, "notes_on_the_results": {"notes": ["Within 1.5 eV of the Fermi level the density of states, per eV and atom and averaged over about 0.1 eV, is highest (2.44) at the lower end of that range. Within 1.5 eV of the Fermi level it is lowest (0.21) at +0.70 eV.", "The rest of the states lies in shells that aren't named, such as most elements' outer s, or in no orbital, as between the atoms. At the Fermi level it is so large that the named shells are a poor description. Most metals' empty p shells aren't projected on, so their neighbours' counts and shares take in part of that weight."]}, "run_times": {"this_property": ["Our DFT code, r²SCAN single point with density of states, 2 runs (6 atoms, 576 k-points, 3,136-point k-mesh for the density of states): 31 to 41 s each on 4 vCPUs (Intel Xeon).", "Of these, the runs added for the analysis of the shells (methods run: r²SCAN) used 2.1 vCPU-minutes.", "Of these, the runs added for the analysis of the Fermi level (methods run: r²SCAN) used 2.7 vCPU-minutes.", "A calculation may also rest on runs that weren't added for it."]}}